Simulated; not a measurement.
{"formula": "Cs6Fe2O5", "space_group": "Cm", "property": "band gap", "method": {"name": "HSE06, without phonons or spin–orbit coupling", "program": "dft", "known_error": "In our tests on 44 magnetic insulators of 3d metals, HSE06 missed the measured gap, mostly an edge of absorption, by 0.7 eV on average, and was usually too wide."}, "notes": ["Those differ slightly, which adds to the error of any difference between the runs, and can by itself fail a check.", "Whether the gap is direct is judged in the zone of the magnetic cell, which is twice as large as the crystal's primitive cell and folds its bands.", "Excitations within a partly filled d shell can absorb light far below this gap.", "The remaining notes are on the crystal's structure and ground state.", "r²SCAN+U+rVV10 can choose the wrong magnetic order, or give one to a crystal that really has none."], "caution": "The crystal's structure or ground state is in some doubt; see the notes after the results.", "structure": {"cell": {"a": 7.396, "b": 12.218, "c": 7.252, "beta": 95.34}, "sites": [["Cs", "2a", 0, 0, 0], ["Cs", "2a", 0.2986, 0, 0.6287], ["Cs", "4b", 0.1455, 0.2553, 0.3178], ["Cs", "4b", 0.1452, 0.2885, 0.8156], ["Fe", "2a", 0.445, 0, 0.143], ["Fe", "2a", 0.8347, 0, 0.5083], ["O", "2a", 0.6077, 0, 0.362], ["O", "4b", 0.3504, 0.1307, 0.0418], ["O", "4b", 0.4441, 0.3687, 0.5887]], "relaxed_in": "r²SCAN+U+rVV10 (U = 2.5 eV on Fe)", "starting_structure": "a calculated one from the Materials Project"}, "values": {"band_gap_eV": 2.84, "gap_type": "indirect", "least_direct_gap_eV": 3.01, "sizes_of_the_largest_moments_within_atomic_spheres_μB": {"Fe": 3.25, "O": 0.14}}, "ground_state": {"method": "r²SCAN+U+rVV10", "program": "dft", "energy_above_hull_meV_per_atom": 0, "band_gap_eV": 2.43, "magnetic_order": "antiferromagnetic"}, "notes_on_the_results": {"notes": ["The remaining notes are on the crystal's structure and ground state.", "The lowest calculated mixture of competing phases rests on the fitted energy of Fe, with which that metal's compounds are usually off by 0.1 eV for each of its atoms, and seldom by over 0.3. Alloys and other metal-rich compounds of Fe are left out in r²SCAN+U+rVV10, and one of them might lower the mixture."]}, "run_times": {"this_property": ["HSE06 single point with band energies (26 atoms, 12 k-points, bands at 9 k-points, spin-polarised): 82 s on 32 vCPUs (AMD EPYC).", "PBEsol+U single point, 2 runs (26 atoms, 4 k-points, spin-polarised): 19 to 22 s each on 4 vCPUs (AMD EPYC).", "PBEsol+U search for the lowest filling of the orbitals (26 atoms, 4 k-points, spin-polarised, light settings): 26 s on 4 vCPUs (AMD EPYC).", "HSE06 single point with band energies (26 atoms, 12 k-points, bands at 9 k-points, spin-polarised): 15 min on 32 vCPUs (AMD EPYC).", "Together these used 9.1 vCPU-hours."]}}